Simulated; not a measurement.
{"formula": "CaNi2Ga5", "space_group": "Immm", "property": "electric field gradients and quadrupole couplings", "method": {"name": "r²SCAN", "program": "our DFT code", "known_error": "In our tests on 74 crystals, 83 quadrupole couplings of various elements lay typically 10% from the measured ones, and within 25% four times in five, though small ones can be far off."}, "notes": ["The gradients are for atoms at rest. Vzz is the tensor's principal value of largest size. A coupling is the size of eQVzz/h, for the isotope's tabulated quadrupole moment Q (Stone, IAEA, INDC(NDS)-0833, 2021). A site's number counts its element's sites in the structure's order.", "The gradient at Ni is less sure than the known error says. In our repeats of gradients over 0.3 × 10²¹ V/m² that passed our other checks, our DFT code's and VASP's sizes differed by over a quarter at 17 of 48 sites of Ni and 12 of 44 of Ir, against 4% of all others."], "caution": "Some of these results are doubtful; see the notes after them.", "values": {"sites": {"Ca": {"Vzz_1e21_V_per_m2": 2.33, "asymmetry": 0.06, "isotope": "43Ca", "quadrupole_coupling_size_MHz": 2.3, "highest_NQR_line_MHz": 0.492}, "Ni": {"Vzz_1e21_V_per_m2": 0.6, "asymmetry": 0.15, "isotope": "61Ni", "quadrupole_coupling_size_MHz": 2.35, "highest_NQR_line_MHz": 1.18}, "Ga1": {"Vzz_1e21_V_per_m2": -13.8, "asymmetry": 0.05, "Vzz_axis": "along c (towards a neighbouring Ni)", "isotope": "69Ga", "quadrupole_coupling_size_MHz": 57.2, "highest_NQR_line_MHz": 28.6}, "Ga2": {"Vzz_1e21_V_per_m2": 5.45, "asymmetry": 0.99, "isotope": "69Ga", "quadrupole_coupling_size_MHz": 22.5, "highest_NQR_line_MHz": 13.0}}}, "structure": {"cell": {"a": 3.912, "b": 6.953, "c": 9.653}, "sites": [["Ca", "2a", 0, 0, 0], ["Ni", "4j", 0.5, 0, 0.2644], ["Ga", "2d", 0.5, 0, 0.5], ["Ga", "8l", 0, 0.1944, 0.3441]], "relaxed_in": "r²SCAN", "starting_structure": "a calculated one from the Alexandria database"}, "ground_state": {"method": "r²SCAN", "program": "our DFT code", "energy_above_hull_meV_per_atom": 43, "magnetic_order": "none"}, "notes_on_the_results": {"notes": ["By Löwdin's projections, Ga1's p orbital along the axis of Vzz holds 0.86 electrons, and the two across it 0.65 each on average; Ga2's p orbital along the axis of Vzz holds 0.70 electrons, and the two across it 0.78 each on average. These counts move charge from anions to cations, so they compare only between sites with like neighbours, and to about 0.03 electron. In our tests such counts followed large changes of a gradient, but not always those of about 10%.", "At Ca and Ni, a coarser mesh of k-points may change the gradient by up to a quarter, or by 0.04 × 10²¹ V/m² where it is small.", "Where the asymmetry is near 1, Vzz's sign and axis say little."]}, "run_times": {"this_property": ["Our DFT code, r²SCAN single point with electric field gradients, 2 runs (8 atoms): 14 s (1,536 k-points) and 27 s (3,600 k-points) on 16 vCPUs (AMD EPYC).", "Our DFT code, r²SCAN single point (8 atoms, 675 k-points): 32 s on 4 vCPUs (AMD EPYC).", "Together these used 13 vCPU-minutes."]}}